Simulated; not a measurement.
{"formula": "V2SnC", "space_group": "R-3m", "property": "optical response and colour of a metal", "method": {"name": "r²SCAN", "program": "dft", "known_error": "In our tests on 21 metals, its reflectance near 633 nm missed the measured one by 4 percentage points in the median, but by 19 to 28 in copper, TiN and AuAl₂, and in an earlier test by 38 in VN."}, "notes": ["The spectrum is that of independent particles, without local fields or spin–orbit coupling. The free electrons' damping isn't calculated, but taken as 0.1 eV. The transitions between bands are smeared by 0.1 eV, and their lifetimes, which would smooth peaks and dips, are left out.", "A reflectance is a flat surface's at normal incidence, and the colour is that of its mirror reflection in daylight. They and ε are means over polarisations. The film is free-standing and has that mean ε, and the sunlight is AM1.5G. The sphere is far smaller than the wavelength, and a value for a range is a mean over photon energy. The dip is the lowest clear local minimum from 390 to 750 nm, and its place is only rough.", "These are the figures of the magnetic order that is given, and can change much with that order. The plasma energy and colour can be far off if the moments are false.", "The lowest plasmon is taken as the first energy at which ε₁ rises through zero with an ε₂ under 2, or under 5 if that zero is sharp. The strongest peak of energy loss can lie far higher. Over 8 eV ε₁ often grazes zero, so the plasmon can be many eV wide, and another zero could have counted. Its energy hasn't been tested against measurement.", "The remaining notes are on the crystal's structure and ground state.", "r²SCAN puts grey tin, the reference for Sn, about 0.1 eV per atom too far below white tin, the metal (against the real difference in Mehl et al., arXiv:2010.07168). So a metal's formation energy can be about 0.1 eV too high for each Sn atom, as our fit to measured intermetallics also finds, with a wide scatter. That changes its energy above the hull only where elemental Sn is a competing phase.", "r²SCAN can give a metal moments that are too large, or that the real one lacks, and can choose the wrong order."], "caution": "The crystal's structure or ground state is in some doubt; see the notes after the results.", "values": {"unscreened_plasma_energy_of_free_electrons_eV": 3.98, "least_unscreened_plasma_energy_over_polarisations_eV": 2.07, "polarisation_of_plasmon_and_onset": "across c", "lowest_plasmon_eV": 16.96, "interband_onset_eV": null, "reflectance_percent": {"450 nm": 50, "550 nm": 48, "633 nm": 52, "650 nm": 52}, "permittivity_at_633_nm": {"ε1": 0.73, "ε2": 18}, "dip_in_reflectance": {"wavelength_nm": 420, "reflectance_percent": 44}, "interband_ε2": {"0.5 eV": 56, "0.75 eV": 60, "1 eV": 40, "1.25 eV": 33, "1.5 eV": 25, "2 eV": 18, "3 eV": 15, "5 eV": 13}, "colour_CIELAB": {"L*": 75, "a*": 2, "b*": 0, "C*": 2}, "sunlight_absorbed_by_an_opaque_piece_percent": 42, "daylight_through_a_10_nm_film_percent": 26, "width_of_hyperbolic_range_eV": 0.0, "absorption_of_a_small_sphere_in_water_um2_per_um3": {"400 to 700 nm": 14, "700 to 1350 nm": 5.1}, "mean_interband_ε2_from_800_to_2500_nm": 42}, "structure": {"cell": {"a": 3.099, "c": 19.867}, "sites": [["V", "6c", 0, 0, 0.2168], ["Sn", "3a", 0, 0, 0], ["C", "3b", 0, 0, 0.5]], "relaxed_in": "r²SCAN", "starting_structure": "a calculated one from the Alexandria database"}, "ground_state": {"method": "r²SCAN", "program": "dft", "energy_above_hull_meV_per_atom": 58, "magnetic_order": "antiferromagnetic"}, "notes_on_the_results": {"notes": ["The free electrons' plasma energy is 3.98 eV (4.6 across c and 2.1 along c). The plasmon is given for light polarised across c, where the crystal conducts best. That polarisation's ε₁ first rises through zero at 1.91 eV, but with an ε₂ of 19 that is too damped to count as a plasmon. The lowest zero that is sharp, or has little loss, is the plasmon at 16.96 eV.", "Up to 8 eV, the mean ε₂ of the transitions between bands has local peaks of 18 at 3.5 eV and 15 at 4.8 eV. For light polarised across c, the ε₂ of the transitions between bands is already over 1 at 0.3 eV, the lowest energy that is looked at, so no onset is given. A clear window, in which it stays under 1 just above the plasmon, is looked for only where the plasmon lies under 5 eV.", "Between 0.5 and 5 eV, a small sphere of it in water absorbs with its most prominent peak at 2.87 eV, where its cross-section for each volume is 19 μm² per μm³ and ε is 0.82 + 13i for the polarisation that absorbs most. By 5 eV that cross-section has risen further, to 41. The sphere's plasmon needs ε₁ near −3.5 and a small ε₂.", "From 3.55 eV to 4.53 eV, ε₁ is negative for one polarisation and positive for another, and that is the widest of several such stretches. But to count as hyperbolic it has to be larger in size than ε₂ in both, and no such range is 0.05 eV wide. Within that stretch it comes nearest at 4.16 eV, where ε is −3.0 + 13i across c and 2.8 + 10i along c.", "The remaining notes are on the crystal's structure and ground state.", "The crystal's relaxation began in space group C2/m with 4 atoms in the primitive cell, and ended within 0.03 Å of the higher symmetry of space group R-3m.", "Another structure of this formula, one built by analogy with a form of Nb₂SnC, in space group P6_3/mmc, lies 13 meV per atom below the crystal."]}, "run_times": {"this_property": ["r²SCAN single point with independent-particle optics (8 atoms, 768 k-points, 384-point k-mesh for the optics, 100 bands, k·p interpolation between the k-points, spin-polarised): 50 s on 16 vCPUs (Intel Xeon)."]}}